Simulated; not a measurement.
{"case": "C in place of As at the interface of Au(001) on GaAs(001)", "method": "The results below are calculated by density functional theory, and not measured. Each follows the name of its functional. The learned potential PET-MAD relaxed 54 starting structures. From its lowest and displacements of the best, r²SCAN in our DFT code (PAW, 500 eV, Gaussian smearing of 0.1 eV) relaxed 12 to 0.02 eV/Å on a shifted 3×3 k-mesh, and gave the listed sites' values on 5×5. The slab has a dipole correction. Its two ends are held, at the distance that PET-MAD's relaxation or else the clean cell gave, unless r²SCAN's stress across it was over 0.3 GPa and so reset that. HSE06, also in our DFT code, ran on the whole cell at r²SCAN's structures. Its value is its difference from r²SCAN on 2×2, added to r²SCAN's. Taking that on 2×2 with another shift instead moves the energies and shifts that are given by up to 0.02 eV. For 3 of HSE06's sites our DFT code warned that a state with a gap or unpaired electrons might lie lower, which wasn't pursued. Band edges are the bulk crystal's in the same functional, placed in the cell by the potential at its atoms. For the lower density, only each region's lowest site, and any undistorted rival of a distorted one, were relaxed again by r²SCAN in a wider cell, with spin where they had it and values on 3×3. The meshes leave a change of under about 0.03 eV between the densities unresolved. A site has spin only where a moment is given. Nothing has spin–orbit coupling.", "check_against_measurements": "Too few measurements were found to check this method on compounds: r²SCAN missed 5 measured shifts of the barrier, all but one by hydrogen at an unknown density, by 0.06 eV (root mean square), against 0.14 eV for guessing no change. At contacts on Si and Ge the same method failed its checks of both segregation energies and shifts. No measurement tested a segregation or partition energy at a contact on a compound, which site is lowest, the barriers themselves, or any value in HSE06 or at the lower density.", "numerical_checks": "In 24 cases at contacts, r²SCAN single points in VASP came within 0.08 eV of our DFT code's for one segregation energy each and any shift, and a finer k-mesh moved those by up to 0.04 eV. A longer search found no lower site for that energy but for a form of Se in Si that only a dense sheet can take. A slab thinner by a fifth moved four dopants' energies at one contact by up to 0.07 eV from the semiconductor's interior and 0.13 eV from the metal's.", "limits": "This is one ordered interface at 0 K, with one dopant atom in each cell. It has no steps, dislocations, vacancies, clusters or second phases, which can dominate a real sample, and nothing tests whether so much of the dopant would dissolve.", "interface": "Calculated figures here are r²SCAN's, unless another method is named. Au (fcc, space group Fm-3m, with a = 4.12 Å before straining) is laid with its (001) face on GaAs(001), and its [1 0 0] direction along the semiconductor's [1 1 0]. The semiconductor has r²SCAN's own lattice, and the contact is strained to fit it, by −2.8% both along that direction and across it. That leaves it under a mean compression of 1.8 GPa, which a relaxed film lacks. That stress raises a dopant's energy inside the contact by about 0.06 eV for each 5 Å³ that it adds, and does the opposite for one that shrinks the crystal. This orientation was picked because it fits a small cell, and needn't be the one in which a real film grows. The GaAs ends in a plane of 4 Ga. The next plane has 8 Au, and the one over it 8 Au. The bonds from the semiconductor to the contact, up to 1.2 times the sum of the covalent radii, are 16 Ga–Au of 2.57 to 2.83 Å. The slab has 30 Å of the semiconductor under 15 Å of the contact. The contact's far face is held on the strained crystal's sites, and is bare. Hydrogen closes 6 of the 8 bonds of the semiconductor's far face, and lone pairs fill the rest. The learned potential PET-MAD searched over where each crystal ends and how the two lie, with single atoms of Au added or removed, and r²SCAN relaxed 10 of its lowest structures. The lowest of those was taken, with chemical potentials in the middle of their range. Short anneals with that potential then found no lower arrangement of the same atoms. The search may have missed a lower structure, and kept only abrupt ones, so any mixing or further reaction of the two crystals is left out. The structure wasn't compared with a measured one.", "definitions": "The segregation energy is that of the cell with C on the lowest site found at the interface, less that with it on the lowest found in one side's interior, both in place of As. It is negative where the dopant prefers the interface, which reaches from about 5.4 Å under the boundary to 4.3 Å over it. The boundary is the height at which GaAs, below, meets Au. The energies in sites count from that lowest site at the interface. Every cell is neutral and has one dopant, so in an interior too the dopants form a sheet. Its carriers can pass to the other side, 1 to 2 nm away, so that reference isn't a bulk crystal's at a set Fermi level. The shift is the doped cell's barrier for electrons less the clean cell's, from the electrostatic potential at the deep atoms of each side, so that it includes any band bending in the first 1 to 2 nm. The barrier for holes changes by as much the other way. A barrier lies between the Fermi level and a band edge of bulk GaAs, and is negative where the Fermi level is in that band. It wasn't tried in place of Ga or Au or as an interstitial, where it may lie lower.", "warnings": ["HSE06 had a coarse k-mesh here, on which other contacts' shifts were up to about 0.1 eV off.", "Some of these results are doubtful; see the notes after them."], "dopant_density_in_1e14_per_cm2": 1.56, "segregation_energy_eV": {"from the interior of GaAs": {"r2SCAN": -0.51, "HSE06": -0.65}}, "electron_barrier_shift_eV": {"r2SCAN": 0.12, "HSE06": 0.15}, "lowest_site_at_the_interface": {"relaxed_in": "r2SCAN", "place": "the second atomic layer of GaAs", "sort": "in place of As", "height_over_the_boundary_A": -2.4, "neighbours": "4 Ga at 2.03 to 2.05 Å", "replaces_atom": 81}, "barriers_eV": {"r2SCAN": {"clean": {"for electrons": 0.6, "for holes": 0.36}, "doped": {"for electrons": 0.72, "for holes": 0.24}}, "HSE06": {"clean": {"for electrons": 0.84, "for holes": 0.51}, "doped": {"for electrons": 0.99, "for holes": 0.36}}}, "at_a_lower_density_in_r2SCAN": {"dopant_density_in_1e14_per_cm2": 0.78, "segregation_energy_eV": {"from the interior of GaAs": -0.41}, "electron_barrier_shift_eV": 0.05, "neighbours_at_the_interface": "4 Ga at 2.02 to 2.04 Å"}, "sites": [{"relaxed_in": "r2SCAN", "place": "the interior of GaAs", "sort": "in place of As", "height_over_the_boundary_A": -16.5, "neighbours": "4 Ga at 2.05 Å", "replaces_atom": 38, "counts_as_the_interface": false, "energy_eV": {"r2SCAN": 0.51, "HSE06": 0.65}, "raises_the_upper_ends_levels_against_the_lowers_by_eV": {"r2SCAN": -0.45}}, {"relaxed_in": "r2SCAN", "place": "the eighth atomic layer of GaAs", "sort": "in place of As", "height_over_the_boundary_A": -10.9, "neighbours": "4 Ga at 2.05 to 2.06 Å", "replaces_atom": 42, "counts_as_the_interface": false, "energy_eV": {"r2SCAN": 0.42}, "raises_the_upper_ends_levels_against_the_lowers_by_eV": {"r2SCAN": -0.38}}, {"relaxed_in": "r2SCAN", "place": "the fourth atomic layer of GaAs", "sort": "in place of As", "height_over_the_boundary_A": -5.2, "neighbours": "4 Ga at 2.04 to 2.06 Å", "replaces_atom": 79, "counts_as_the_interface": true, "energy_eV": {"r2SCAN": 0.13, "HSE06": 0.14}, "electron_barrier_shift_eV": {"r2SCAN": 0.38, "HSE06": 0.55}}, {"relaxed_in": "r2SCAN", "place": "the second atomic layer of GaAs", "sort": "in place of As", "height_over_the_boundary_A": -2.4, "neighbours": "4 Ga at 2.03 to 2.05 Å", "replaces_atom": 81, "counts_as_the_interface": true, "energy_eV": {"r2SCAN": 0.0, "HSE06": 0.0}, "electron_barrier_shift_eV": {"r2SCAN": 0.12, "HSE06": 0.15}}], "change_in_an_electrons_potential_energy": {"about": "In r²SCAN, with the dopant on that lowest site: the median over the other atoms in slices of 4 Å, against the deep atoms of GaAs.", "height_over_the_boundary_A": [-30, -27, -22, -18, -14, -10, -6, -2, 2, 6, 11, 14, 16], "eV": [0.0, 0.0, 0.0, 0.0, 0.0, 0.01, 0.06, -0.04, -0.1, -0.11, -0.12, -0.12, -0.11]}, "structures": {"about": "Cartesian positions in Å, both relaxed in r²SCAN. The doped one has the lowest site at the interface, and began from PET-MAD's relaxed structure. Atoms count from 1.", "cell": [[8.0141, 0.0, 0.0], [0.0, 8.0141, 0.0], [0.0, 0.0, 60.9699]], "boundary_z": 38.3, "held_atoms": [1, 2, 8, 9, 15, 16, 22, 23, 29, 30, 31, 32, 33, 34, 129, 130, 133, 134, 137, 138, 141, 142, 145, 146, 149, 150, 153, 154, 157, 158], "clean": ["As 2.002 0.054 7.325", "Ga 4.181 4.024 8.930", "As 4.007 6.022 10.343", "Ga 6.010 1.982 11.761", "As 6.010 4.006 13.163", "Ga 0.009 0.000 14.596", "As 0.000 2.004 16.013", "As 2.003 3.873 7.712", "Ga 3.833 0.016 8.931", "As 4.007 2.015 10.343", "Ga 6.010 6.030 11.763", "As 6.010 0.000 13.194", "Ga 8.005 4.007 14.596", "As 0.000 6.011 16.013", "As 6.010 7.877 7.713", "Ga 7.840 4.024 8.930", "As 0.000 6.022 10.344", "Ga 2.003 2.022 11.762", "As 2.003 4.006 13.194", "Ga 3.998 0.000 14.596", "As 4.007 2.004 16.013", "As 6.011 4.055 7.324", "Ga 0.173 0.016 8.931", "As 0.000 2.015 10.343", "Ga 2.003 5.989 11.761", "As 2.003 8.013 13.163", "Ga 4.016 4.007 14.596", "As 4.007 6.011 16.013", "H 2.001 6.561 7.197", "H 2.002 4.654 6.429", "H 2.003 2.505 7.078", "H 6.011 6.508 7.080", "H 6.011 0.641 6.428", "H 6.010 2.547 7.205", "Ga 2.003 6.008 17.431", "As 2.003 0.000 18.847", "Ga 4.008 4.007 20.266", "As 4.007 6.011 21.684", "Ga 6.011 2.003 23.102", "As 6.011 4.007 24.519", "Ga 0.001 0.000 25.937", "As 0.001 2.003 27.355", "Ga 2.004 6.010 28.773", "As 2.004 -0.001 30.191", "Ga 4.008 4.006 31.610", "Ga 2.003 2.006 17.431", "As 2.004 4.007 18.851", "Ga 4.006 0.000 20.266", "As 4.007 2.003 21.684", "Ga 6.011 6.011 23.102", "As 6.011 0.000 24.520", "Ga 0.000 4.007 25.937", "As 0.001 6.010 27.355", "Ga 2.004 2.003 28.773", "As 2.004 4.006 30.191", "Ga 4.008 -0.001 31.610", "Ga 6.010 6.013 17.431", "As 6.011 0.000 18.851", "Ga 8.013 4.007 20.266", "As 0.000 6.011 21.684", "Ga 2.004 2.004 23.102", "As 2.004 4.007 24.520", "Ga 4.007 0.000 25.937", "As 4.008 2.003 27.355", "Ga 6.011 6.010 28.773", "As 6.011 -0.001 30.191", "Ga 0.001 4.006 31.610", "Ga 6.010 2.001 17.431", "As 6.011 4.007 18.847", "Ga 0.001 0.000 20.266", "As 0.000 2.003 21.684", "Ga 2.004 6.010 23.102", "As 2.004 0.000 24.519", "Ga 4.008 4.007 25.937", "As 4.008 6.010 27.355", "Ga 6.011 2.003 28.773", "As 6.011 4.006 30.191", "Ga 0.001 -0.001 31.610", "As 4.008 6.010 33.026", "Ga 6.011 2.003 34.445", "As 6.012 4.006 35.867", "Ga 0.001 -0.001 37.351", "Au 2.005 6.009 41.443", "Au 0.002 6.008 43.609", "Au 6.013 6.006 45.769", "Au 0.002 4.005 41.395", "Au 6.013 4.004 43.588", "Au 4.010 4.002 45.781", "Au 4.009 2.002 38.977", "Au 2.005 4.005 39.336", "As 4.008 2.003 33.026", "Ga 6.011 6.010 34.445", "As 6.012 -0.001 35.867", "Ga 0.001 4.006 37.351", "Au 2.005 2.002 41.443", "Au 0.002 2.001 43.609", "Au 6.013 1.999 45.769", "Au 0.002 -0.002 41.394", "Au 6.013 8.011 43.588", "Au 4.010 8.010 45.781", "Au 4.008 6.009 38.977", "Au 2.005 -0.001 39.336", "As 0.001 6.010 33.026", "Ga 2.004 2.003 34.445", "As 2.005 4.006 35.867", "Ga 4.008 -0.001 37.351", "Au 6.012 6.009 41.443", "Au 4.009 6.008 43.609", "Au 2.006 6.006 45.769", "Au 4.009 4.005 41.395", "Au 2.006 4.004 43.588", "Au 0.003 4.002 45.781", "Au 0.001 2.002 38.977", "Au 6.012 4.006 39.336", "As 0.001 2.003 33.026", "Ga 2.004 6.010 34.445", "As 2.005 -0.001 35.867", "Ga 4.008 4.006 37.351", "Au 6.012 2.002 41.443", "Au 4.009 2.001 43.609", "Au 2.006 1.999 45.769", "Au 4.009 -0.002 41.395", "Au 2.006 8.011 43.588", "Au 0.003 8.010 45.781", "Au 0.002 6.009 38.977", "Au 6.012 -0.002 39.336", "Au 0.004 6.004 47.958", "Au 6.015 6.003 50.132", "Au 4.014 6.002 52.306", "Au 2.021 6.002 54.470", "Au 6.014 4.000 47.972", "Au 4.012 3.999 50.143", "Au 2.011 3.998 52.306", "Au 0.017 3.998 54.470", "Au 0.004 1.997 47.958", "Au 6.015 1.995 50.132", "Au 4.014 1.995 52.306", "Au 2.021 1.995 54.470", "Au 6.014 8.007 47.972", "Au 4.012 8.006 50.143", "Au 2.011 8.005 52.306", "Au 0.017 8.005 54.470", "Au 4.011 6.004 47.958", "Au 2.008 6.003 50.132", "Au 0.007 6.002 52.306", "Au 6.028 6.002 54.470", "Au 2.007 4.000 47.972", "Au 0.005 3.999 50.143", "Au 6.018 3.998 52.306", "Au 4.024 3.998 54.470", "Au 4.011 1.997 47.958", "Au 2.008 1.995 50.132", "Au 0.007 1.995 52.306", "Au 6.028 1.995 54.470", "Au 2.007 8.007 47.972", "Au 0.005 8.006 50.143", "Au 6.018 8.005 52.306", "Au 4.024 8.005 54.470"], "doped": ["As 2.002 0.054 7.603", "Ga 4.181 4.024 9.208", "As 4.007 6.022 10.624", "Ga 6.010 1.982 12.043", "As 6.010 4.005 13.449", "Ga 0.009 -0.001 14.883", "As 0.000 2.002 16.303", "As 2.003 3.873 7.989", "Ga 3.833 0.016 9.208", "As 4.007 2.015 10.623", "Ga 6.010 6.029 12.045", "As 6.010 -0.001 13.479", "Ga 8.005 4.006 14.883", "As 0.000 6.010 16.303", "As 6.010 7.877 7.990", "Ga 7.840 4.024 9.208", "As -0.001 6.022 10.624", "Ga 2.003 2.022 12.045", "As 2.003 4.005 13.479", "Ga 3.998 -0.001 14.883", "As 4.006 2.002 16.303", "As 6.011 4.055 7.601", "Ga 0.173 0.016 9.209", "As 0.000 2.015 10.624", "Ga 2.003 5.988 12.044", "As 2.003 8.012 13.448", "Ga 4.015 4.006 14.884", "As 4.007 6.010 16.303", "H 2.001 6.561 7.474", "H 2.002 4.654 6.706", "H 2.003 2.505 7.356", "H 6.011 6.508 7.358", "H 6.011 0.641 6.705", "H 6.010 2.547 7.482", "Ga 2.003 6.007 17.723", "As 2.003 -0.002 19.143", "Ga 4.008 4.005 20.561", "As 4.008 6.006 21.983", "Ga 6.011 2.005 23.405", "As 6.011 4.004 24.834", "Ga 0.001 -0.003 26.235", "As 0.005 1.991 27.664", "Ga 2.004 6.030 29.095", "As 2.004 -0.003 30.564", "Ga 4.000 4.004 31.887", "Ga 2.003 2.004 17.724", "As 2.003 4.005 19.144", "Ga 4.007 -0.002 20.565", "As 4.008 2.003 21.983", "Ga 6.011 6.004 23.405", "As 6.011 -0.003 24.818", "Ga 0.006 4.004 26.252", "As 0.005 6.017 27.664", "Ga 2.004 1.977 29.095", "As 2.004 4.004 30.473", "Ga 4.041 -0.004 31.968", "Ga 6.010 6.012 17.723", "As 6.011 -0.002 19.145", "Ga 8.013 4.005 20.561", "As -0.001 6.006 21.983", "Ga 2.004 2.003 23.401", "As 2.004 4.004 24.825", "Ga 4.007 -0.003 26.235", "As 4.002 1.991 27.664", "Ga 6.011 6.012 29.074", "As 6.011 -0.003 30.503", "Ga 0.007 4.004 31.887", "Ga 6.010 1.999 17.722", "As 6.011 4.005 19.139", "Ga 0.000 -0.002 20.565", "As -0.001 2.003 21.983", "Ga 2.004 6.006 23.401", "As 2.004 -0.003 24.816", "Ga 4.001 4.004 26.252", "As 4.002 6.017 27.664", "Ga 6.011 1.995 29.074", "As 6.011 4.004 30.478", "Ga -0.034 -0.003 31.967", "As 4.049 5.968 33.345", "Ga 6.011 2.311 34.845", "C 6.011 4.003 35.971", "Ga -0.022 -0.004 37.438", "Au 2.003 5.997 41.402", "Au 0.015 6.006 43.619", "Au 6.012 6.004 45.770", "Au 0.010 4.003 41.405", "Au 6.011 4.002 43.597", "Au 4.012 4.001 45.782", "Au 4.007 2.046 38.981", "Au 2.003 4.003 39.274", "As 4.049 2.039 33.345", "Ga 6.011 5.696 34.846", "As 6.010 -0.004 35.984", "Ga -0.398 4.003 37.240", "Au 2.003 2.010 41.403", "Au 0.014 1.999 43.619", "Au 6.012 1.998 45.770", "Au -0.002 -0.004 41.400", "Au 6.011 8.010 43.595", "Au 4.003 8.008 45.774", "Au 4.006 5.960 38.981", "Au 2.003 -0.003 39.339", "As -0.042 5.968 33.345", "Ga 2.004 2.058 34.682", "As 2.003 4.003 36.185", "Ga 4.029 -0.004 37.438", "Au 6.010 6.008 41.487", "Au 3.993 6.006 43.620", "Au 2.005 6.009 45.780", "Au 3.996 4.003 41.405", "Au 2.004 4.002 43.583", "Au -0.002 4.001 45.782", "Au -0.001 2.046 38.981", "Au 6.010 4.004 39.397", "As -0.042 2.039 33.345", "Ga 2.004 5.949 34.683", "As 2.003 -0.004 36.020", "Ga 4.404 4.003 37.239", "Au 6.010 1.998 41.486", "Au 3.993 1.999 43.619", "Au 2.005 1.992 45.780", "Au 4.008 -0.004 41.400", "Au 2.004 8.009 43.556", "Au 0.007 8.008 45.774", "Au 0.000 5.960 38.981", "Au 6.010 -0.004 39.371", "Au 0.002 6.002 47.959", "Au 6.015 6.004 50.132", "Au 4.014 6.002 52.306", "Au 2.021 6.002 54.470", "Au 6.014 3.999 47.979", "Au 4.010 3.998 50.143", "Au 2.011 3.998 52.306", "Au 0.017 3.998 54.470", "Au 0.002 1.996 47.959", "Au 6.015 1.992 50.132", "Au 4.014 1.995 52.306", "Au 2.021 1.995 54.470", "Au 6.014 8.006 47.960", "Au 4.013 8.005 50.139", "Au 2.011 8.005 52.306", "Au 0.017 8.005 54.470", "Au 4.011 6.002 47.959", "Au 2.008 5.999 50.133", "Au 0.007 6.002 52.306", "Au 6.028 6.002 54.470", "Au 2.007 3.999 47.965", "Au 0.007 3.998 50.143", "Au 6.018 3.998 52.306", "Au 4.024 3.998 54.470", "Au 4.012 1.996 47.959", "Au 2.008 1.997 50.133", "Au 0.007 1.995 52.306", "Au 6.028 1.995 54.470", "Au 2.007 8.006 47.983", "Au 0.003 8.005 50.139", "Au 6.018 8.005 52.306", "Au 4.024 8.005 54.470"]}, "notes_on_the_results": {"warnings": ["On some of the other sites r²SCAN's Fermi level reaches a band edge, which limits their shifts."]}, "run_times": ["r²SCAN relaxation in our DFT code, 14 runs (158 atoms): 329 to 1,247 s each on 16 vCPUs (AMD EPYC, Intel Xeon).", "search of the dopant's sites with the learned potential PET-MAD (158 atoms): 314 s on 16 vCPUs (AMD EPYC).", "r²SCAN single point in our DFT code, 11 runs (158 to 316 atoms): 369 to 927 s each on 32 vCPUs (AMD EPYC, Intel Xeon).", "HSE06 single point in our DFT code, 6 runs (158 atoms): 279 to 404 s each on 32 vCPUs (AMD EPYC).", "r²SCAN single point in our DFT code, 8 runs (158 atoms): 125 to 304 s each on 16 vCPUs (AMD EPYC).", "run in our DFT code that needed a larger machine, 2 runs (158 atoms): 473 to 479 s each on 32 vCPUs (AMD EPYC).", "HSE06 single point in our DFT code, 2 runs (158 atoms): 393 to 781 s each on 60 vCPUs (AMD EPYC, Intel Xeon).", "r²SCAN relaxation in our DFT code, 6 runs (316 atoms): 314 to 1,308 s each on 32 vCPUs (AMD EPYC).", "r²SCAN band edges of a bulk crystal in our DFT code, 2 runs (2 atoms): 5 to 7 s each on 16 vCPUs (AMD EPYC).", "HSE06 band edges of a bulk crystal in our DFT code (2 atoms): 8 s on 16 vCPUs (AMD EPYC)."]}